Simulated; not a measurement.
{"formula": "NbWIr2", "space_group": "P4/mmm", "property": "electric field gradients and quadrupole couplings", "method": {"name": "r²SCAN", "program": "dft", "known_error": "These runs use's own PAW data, which differ from the ground state's."}, "notes": ["The gradients are for atoms at rest. Vzz is the tensor's principal value of largest size. A coupling is the size of eQVzz/h, for the isotope's tabulated quadrupole moment Q (Stone, IAEA, INDC(NDS)-0833, 2021).", "Spin–orbit coupling is left out, which can move the gradients at and beside W and Ir. In our tests it moved some heavy elements' by next to nothing, and Bi's in Bi₂Se₃ by over half.", "We haven't compared a gradient at W with measurement, so the known error doesn't cover it."], "caution": "Some of these results are doubtful; see the notes after them.", "values": {"sites": {"Nb": {"Vzz_1e21_V_per_m2": 1.11, "asymmetry": 0.0, "isotope": "93Nb", "quadrupole_coupling_size_MHz": 8.58, "highest_NQR_line_MHz": 1.43}, "W": {"Vzz_1e21_V_per_m2": 2.63, "asymmetry": 0.0}, "Ir": {"Vzz_1e21_V_per_m2": 1.31, "asymmetry": 0.18, "Vzz_axis": "at right angles to c", "isotope": "191Ir", "quadrupole_coupling_size_MHz": 25.8, "highest_NQR_line_MHz": 13.0}}}, "structure": {"cell": {"a": 3.968, "c": 3.896}, "sites": [["Nb", "1a", 0, 0, 0], ["W", "1c", 0.5, 0.5, 0], ["Ir", "2e", 0, 0.5, 0.5]], "relaxed_in": "r²SCAN", "starting_structure": "a calculated one from the Alexandria database"}, "ground_state": {"method": "r²SCAN", "program": "dft", "energy_above_hull_meV_per_atom": 56, "magnetic_order": "none"}, "notes_on_the_results": {"notes": ["By Löwdin's projections in the DFT code, Ir's d orbitals hold 7.89 electrons, and dxy + dx²−y² − (dxz + dyz)/2 − dz² is −0.04, with z along the axis of Vzz. These counts move charge from anions to cations, so they compare only between sites with like neighbours, and to about 0.03 electron. A positive imbalance makes Vzz more positive, but uneven p orbitals, which aren't counted, often outweigh it.", "The gradient at Ir is less sure than the known error says.", "At Nb and W, a coarser mesh of k-points may change the gradient by up to a quarter, or by 0.04 × 10²¹ V/m² where it is small."]}, "run_times": {"this_property": ["r²SCAN single point with electric field gradients (4 atoms, 15,680 k-points): 49 s on 4 vCPUs (Intel Xeon).", "r²SCAN single point with electric field gradients on a coarser k-mesh as a check (4 atoms, 6,300 k-points): 65 s on 4 vCPUs (Intel Xeon).", "r²SCAN single point (4 atoms, 3,528 k-points): 12 s on 4 vCPUs (AMD EPYC).", "Together these used 8.4 vCPU-minutes."]}}